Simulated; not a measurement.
{"formula": "Ge(SO4)2", "space_group": "C2/m", "property": "band gap under pressure", "method": {"name": "r²SCAN+rVV10, from cells of slightly less and more volume with the shape and atoms relaxed, at 0 K", "program": "dft", "known_error": "In our tests of r²SCAN on nine mostly stiff crystals without moments, the gap's dE/d ln V was on average 1.0 eV from the measured one and its dE/dP 7 meV per GPa, though a soft crystal's error per GPa can be many times that."}, "notes": ["Its molecules, chains or layers are only weakly bound to one another, so the modulus, and any slope per GPa, is rough.", "The remaining notes are on the crystal's structure and ground state.", "The gap in r²SCAN+rVV10 is typically 20 to 30% too narrow, by our tests."], "caution": "Some of these results are doubtful; see the notes after them.", "values": {"gap_slope_with_pressure_meV_per_GPa": -0.7, "gap_slope_with_log_volume_eV": 0.01, "least_direct_gap_slope_with_log_volume_eV": 0.22, "hydrostatic_bulk_modulus_GPa": 16.9}, "structure": {"cell": {"a": 9.197, "b": 6.678, "c": 4.444, "beta": 97.74}, "sites": [["Ge", "2a", 0, 0, 0], ["S", "4i", 0.1951, 0, 0.6543], ["O", "4i", 0.1628, 0, 0.3153], ["O", "4i", 0.3483, 0, 0.7441], ["O", "8j", 0.1105, 0.1731, 0.7811]], "relaxed_in": "r²SCAN+rVV10", "starting_structure": "a calculated one from the Alexandria database"}, "ground_state": {"method": "r²SCAN+rVV10", "program": "dft", "energy_above_hull_meV_per_atom": 91, "band_gap_eV": 4.46, "magnetic_order": "none"}, "notes_on_the_results": {"notes": ["With 2% less and more volume (steps of 0.02 in ln V), and the shape and atoms relaxed, the pressure changes by +0.38 and −0.30 GPa, which is a bulk modulus of 16.9 GPa. Each 1% of volume changes a by 0.50%, b by 0.45% and c by 0.04%, and the angles too.", "The r²SCAN+rVV10 gap changes by 0 meV when squeezed and by 0 meV when stretched, so dE/d ln V is 0.01 eV and dE/dP is −0.7 meV per GPa.", "The least direct gap changes by −4 meV when squeezed and by +5 meV when stretched, so its dE/d ln V is 0.22 eV and its dE/dP is −13.3 meV per GPa.", "A slope of under 1 eV in the volume is within the method's error, so even its sign is unsure.", "The remaining notes are on the crystal's structure and ground state.", "Started from a learned potential's guess instead, DFT relaxes the crystal into another form, with space group C2/m and 12.98 Å³ per atom, which is 3 meV per atom lower.", "The crystal lies 91 meV per atom above another structure of this formula, one from our own calculations in space group P-3, whose strongest bonds, judged by their lengths, form layers."]}, "run_times": {"this_property": ["r²SCAN+rVV10 relaxation in a fixed cell, 9 runs (11 atoms, 288 k-points): from 6 s (2 steps) to 16 s (7 steps) on 16 vCPUs (AMD EPYC), summing to 81 s.", "r²SCAN+rVV10 single point with band energies, 3 runs (11 atoms, 64 k-points, bands at 78 k-points): 25 to 26 s each on 4 vCPUs (Intel Xeon), summing to 76 s.", "Together these used 27 vCPU-minutes."]}}